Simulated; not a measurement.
{"subject": "A step of wet etching: the Si–C bond of Si(OH)F₂–CH₂SiH₃, attacked in water by NH₂O⁻, with 3 further water molecules", "context": "The cluster is a free molecule that stands for one site of SiC or SiCO, with no lattice to hold it. The etchant is met in alkalis with hydroxylamine. Clusters and etchants are crossed systematically, so this needn't be a workable etch, and one step's rate isn't a film's etch rate.", "cluster_smiles": "O[Si:1](F)(F)[CH2:2][SiH3]", "etchant_smiles": "[O-:3]N", "numbered_atoms": "1 is the centre, 2 leaves it, and 3 or an atom like it attacks. Protons on N, O, S and halogens are free to move, so the names are of the starting forms.", "total_charge": -1, "method": {"search": "A learned potential (OrbMol-v2), with a correction for the solvent that we fitted to DFT, searched at random for the complexes, intermediates and saddles, with protons passing directly or by way of the other molecules. It kept only paths on which the named etchant breaks the named bond, though a water may bind the centre too, and which leave the cluster's other bonds whole. So an attack by another of the molecules, on another bond or on a capping group may be faster. Most of that search ran on a quicker network that we taught to copy the potential, which then refined the lowest. All structures are closed shells, so no path by way of radicals, or of the solid's own electrons and holes, was searched.", "structures_and_vibrations": "B3LYP-D4 in PySCF, in a C-PCM continuum of water with SMD's radii (but at least 2 Å for metals), then converged the lowest candidates, followed each saddle downhill to both its ends by relaxations in short steps, and gave the vibrations, by differences of its forces. Its basis is def2-SVP on H to F, and def2-TZVP on heavier atoms without the main groups' f functions, with diffuse functions on N, chalcogens and halogens. Every structure, vibration and energy here is from DFT or beyond. ", "energies": "Final energies are single points by PySCF, in the def2-TZVPD basis with density fitting, in SMD's continuum of water at 25 °C, with SMD18's radii for Br and I and at least 2 Å for each metal. Elements past Kr have def2's scalar-relativistic core potentials, and there is no other relativity, no spin–orbit coupling and no counterpoise correction. The second continuum is C-PCM, with 1.2 times the van der Waals radii (1.32 Å for H, and at least 2.4 Å for metals) and no surface tensions. The values in a vacuum are on the same structures. There most ions with two or more negative charges don't bind their last electrons, which only the basis holds in. CCSD(T) is a composite estimate of its basis limit in a vacuum, with ωB97M-V's solvation energy added: Hartree–Fock in quadruple zeta, MP2's correlation extrapolated from triple and quadruple zeta (both by PySCF), and Psi4's DLPNO-CCSD(T) less its local MP2 in triple zeta, with its normal cut-offs, but for a tight one on pairs and looser ones on triples. The bases are jun-cc-pV(n+d)Z for H, B to F and Al to Cl, cc-pwCVnZ for the d block, and aug-cc-pwCVnZ less its highest diffuse shell for the heavier p block, with core potentials from Cu on. The d block's outer cores and the heavier p block's d shells are correlated, and other cores are frozen. On 14 small reactions of ours, the local approximation was 0.014 eV (0.6% of their mean size) from canonical CCSD(T) on average, and at most 0.04 eV (3%), and bound every complex a little too weakly.", "charges_and_bond_orders": "Charges, Wiberg's bond orders (both in intrinsic atomic orbitals) and frontier levels are ωB97M-V's in SMD. Atoms are numbered by their lines in that point's own structure, and angles are in degrees.", "free_energies": "A free energy adds to each method's energy the zero-point and thermal terms of a rigid rotor and harmonic oscillator, with Grimme's free-rotor entropy for soft modes, at 1 mol/L. Each state is the lowest arrangement that was found for it, with no symmetry number or entropy of conformers, so values are for one bond. Changes of conformer and of hydrogen bonds, the moves of protons away from an intermediate's centre or within the reactants' and products' complexes, and a metal's uptake of water are all taken to be fast.", "barriers_and_rates": "The barrier is the largest rise in free energy along the path, from the separate reactants, their complex, or any intermediate that is reached before that rise's top. B3LYP-D4, with estimated thermal terms, judges which minima off the path are so reached. But where such a minimum seemed deep enough to raise the barrier, and its way in lay within about 30 kJ/mol of that top, ωB97M-V at 25 °C settles it for all methods. Every method's barrier is along the path that is lowest by ωB97M-V, which needn't be its own lowest. Rates are Eyring's, with no tunnelling or recrossing. The continuum is that of pure water at 25 °C at every temperature, which is a rough stand-in for a hot or concentrated bath, and its own entropy is counted in the energy. Bringing molecules together costs a gas's entropy here, so a barrier from the separate reactants probably grows too fast with temperature, by roughly 15 kJ/mol in 100 K, and these rates give no reliable activation energy."}, "known_errors": "These calculations missed their check against measurements, in every method. On 31 measured rates of molecules in water, ωB97M-V's barriers are 13 kJ/mol (17%) off on average, which is over a hundredfold in rate. It orders 49 of 53 clearly different pairs of molecules' rates rightly, but its differences are about as far off as the measured ones are large. Against 19 etch rates of Si, Ge and their compounds, each taken as one site's barrier, it's 27 kJ/mol (30%) off, and orders only 16 of 21 clear pairs rightly, so it doesn't predict selectivities. Its 22 activation energies are 30 kJ/mol (51%) too low on average. No molecule tested an oxidation, fluoride's attack on Si, or any bond of Si or Ge but Si–O, and nothing tested HfO₂, ZrO₂, a low-k film or any III–V compound but AlN. In our own tests, three new searches in place of the one, with an earlier and less thorough way of following them up, moved 102 barriers by 4 kJ/mol (6%) on average, 13 of them by over 10, and by at most 26. Converging and vibrating the structures again in a triple-zeta basis on every atom moved 21 smaller cases' barriers by 1.2 kJ/mol (1.4%) on average, and by at most 4. The forces leave out the grid's response. Adding it, on a finer grid, moved 34 structures' free energies by 0.3 kJ/mol on average (0.4% of a typical barrier), and by at most 3.", "separate_reactants": {"about": "The zero of every level is the cluster alone at 1 mol/L, and the etchant together with its waters at 1 mol/L, each in the continuum. The etchant's waters are arranged as in a further search, for forms with fewer hydrogen bonds, whose softer vibrations lower the free energy. ", "cluster": {"centre": "Si2", "centre's_charge": 1.97, "centre's_neighbours": [{"atoms": "Si2–C5", "group": "CH₂(Si), which leaves", "length_ang": 1.821, "bond_order": 0.82, "charge": -1.16}, {"atoms": "Si2–O1", "group": "OH", "length_ang": 1.62, "bond_order": 0.81, "charge": -0.9, "hydrogen_bonds_accepted": 0, "angle_from_the_leaving_atom": 112}, {"atoms": "Si2–F3", "group": "F", "length_ang": 1.612, "bond_order": 0.63, "charge": -0.58, "hydrogen_bonds_accepted": 0, "angle_from_the_leaving_atom": 111}, {"atoms": "Si2–F4", "group": "F", "length_ang": 1.612, "bond_order": 0.63, "charge": -0.58, "hydrogen_bonds_accepted": 0, "angle_from_the_leaving_atom": 111}], "highest_filled_eV": -11.476, "lowest_empty_eV": 0.779}, "etchant_with_its_waters": {"molecules": "H₂NO⁻ + 3 H₂O", "highest_filled_eV": -8.154, "imaginary_modes_counted_as_real_per_cm": ["20i"]}}, "mechanism": "associative: the centre takes a new group, and the bond breaks afterwards", "lowest_path_found": [{"point": "the reactants' complex", "molecules": "Si₂CH₅OF₂⁻ + H₃NO + 3 H₂O", "free_energy_at_25_C_kJ_per_mol": {"ωB97M-V": -30.9, "PBE0-D3(BJ)": -30.9, "r²SCAN-D4": -30.5, "LC-ωPBE-D3(BJ)": -27.8, "CCSD(T)": -30.3, "ωB97M-V in C-PCM": -33.3}, "energy_without_thermal_terms_by_ωB97M-V_kJ_per_mol": -101.0, "centre": "Si2", "centre's_charge": 1.89, "centre's_neighbours": [{"atoms": "Si2–C5", "group": "CH₂(Si), which leaves", "length_ang": 1.844, "bond_order": 0.77, "charge": -1.15}, {"atoms": "Si2–O1", "group": "O", "length_ang": 1.573, "bond_order": 1.0, "charge": -1.04, "hydrogen_bonds_accepted": 3, "angle_from_the_leaving_atom": 119}, {"atoms": "Si2–F3", "group": "F", "length_ang": 1.64, "bond_order": 0.58, "charge": -0.59, "hydrogen_bonds_accepted": 1, "angle_from_the_leaving_atom": 106}, {"atoms": "Si2–F4", "group": "F", "length_ang": 1.63, "bond_order": 0.61, "charge": -0.6, "hydrogen_bonds_accepted": 0, "angle_from_the_leaving_atom": 107}], "imaginary_modes_counted_as_real_per_cm": ["11i"]}, {"point": "saddle 1", "what": "Between the two ends of its descents, Si2–O7 forms, Si2–O11 forms and H21 moves from O11 to O1.", "unstable_mode_per_cm": "146i", "that_mode_mostly_changes": ["Si2–O11", "O11–H21"], "free_energy_at_25_C_kJ_per_mol": {"ωB97M-V": 69.1, "PBE0-D3(BJ)": 76.5, "r²SCAN-D4": 66.7, "LC-ωPBE-D3(BJ)": 74.5, "CCSD(T)": 83.0, "ωB97M-V in C-PCM": 69.0}, "energy_without_thermal_terms_by_ωB97M-V_kJ_per_mol": -14.6, "centre": "Si2", "centre's_charge": 1.83, "centre's_neighbours": [{"atoms": "Si2–C5", "group": "CH₂(Si), which leaves", "length_ang": 1.878, "bond_order": 0.73, "charge": -1.12}, {"atoms": "Si2–O1", "group": "OH", "length_ang": 1.709, "bond_order": 0.65, "charge": -0.95, "hydrogen_bonds_accepted": 0, "angle_from_the_leaving_atom": 103}, {"atoms": "Si2–F3", "group": "F", "length_ang": 1.681, "bond_order": 0.54, "charge": -0.62, "hydrogen_bonds_accepted": 0, "angle_from_the_leaving_atom": 103}, {"atoms": "Si2–F4", "group": "F", "length_ang": 1.699, "bond_order": 0.53, "charge": -0.64, "hydrogen_bonds_accepted": 0, "angle_from_the_leaving_atom": 100}, {"atoms": "Si2–O7", "group": "O(N)", "length_ang": 1.877, "bond_order": 0.45, "charge": -0.6, "hydrogen_bonds_accepted": 1, "angle_from_the_leaving_atom": 99}, {"atoms": "Si2–O11", "group": "OH", "length_ang": 2.651, "bond_order": 0.15, "charge": -1.0, "hydrogen_bonds_accepted": 2, "angle_from_the_leaving_atom": 172}], "other_changing_bonds": [{"atoms": "O11–H21", "length_ang": 1.797, "bond_order": 0.09}]}, {"point": "intermediate 1", "what": "an adduct", "molecules": "Si₂CH₁₀NO₃F₂⁻ + 2 H₂O", "free_energy_at_25_C_kJ_per_mol": {"ωB97M-V": 14.0, "PBE0-D3(BJ)": 25.7, "r²SCAN-D4": 17.2, "LC-ωPBE-D3(BJ)": 19.3, "CCSD(T)": 24.9, "ωB97M-V in C-PCM": 12.2}, "energy_without_thermal_terms_by_ωB97M-V_kJ_per_mol": -75.7, "centre": "Si2", "centre's_charge": 1.79, "centre's_neighbours": [{"atoms": "Si2–C5", "group": "CH₂(Si), which leaves", "length_ang": 1.942, "bond_order": 0.67, "charge": -1.1}, {"atoms": "Si2–O1", "group": "OH", "length_ang": 1.784, "bond_order": 0.56, "charge": -0.93, "hydrogen_bonds_accepted": 0, "angle_from_the_leaving_atom": 176}, {"atoms": "Si2–F3", "group": "F", "length_ang": 1.738, "bond_order": 0.47, "charge": -0.67, "hydrogen_bonds_accepted": 0, "angle_from_the_leaving_atom": 93}, {"atoms": "Si2–F4", "group": "F", "length_ang": 1.75, "bond_order": 0.46, "charge": -0.66, "hydrogen_bonds_accepted": 0, "angle_from_the_leaving_atom": 94}, {"atoms": "Si2–O7", "group": "O(N)", "length_ang": 1.911, "bond_order": 0.42, "charge": -0.66, "hydrogen_bonds_accepted": 0, "angle_from_the_leaving_atom": 86}, {"atoms": "Si2–O11", "group": "OH", "length_ang": 1.805, "bond_order": 0.53, "charge": -0.9, "hydrogen_bonds_accepted": 1, "angle_from_the_leaving_atom": 93}]}, {"point": "saddle 2", "what": "Between the two ends of its descents, Si2–C5 breaks and H19 moves from N8 to C5.", "unstable_mode_per_cm": "652i", "that_mode_mostly_changes": ["C5–H19", "N8–H19"], "free_energy_at_25_C_kJ_per_mol": {"ωB97M-V": 80.4, "PBE0-D3(BJ)": 83.0, "r²SCAN-D4": 71.4, "LC-ωPBE-D3(BJ)": 86.3, "CCSD(T)": 92.2, "ωB97M-V in C-PCM": 76.2}, "energy_without_thermal_terms_by_ωB97M-V_kJ_per_mol": 7.2, "centre": "Si2", "centre's_charge": 1.87, "centre's_neighbours": [{"atoms": "Si2–C5", "group": "CH₂(Si), which leaves", "length_ang": 2.501, "bond_order": 0.26, "charge": -1.13}, {"atoms": "Si2–O1", "group": "OH", "length_ang": 1.741, "bond_order": 0.6, "charge": -0.89, "hydrogen_bonds_accepted": 1, "angle_from_the_leaving_atom": 84}, {"atoms": "Si2–F3", "group": "F", "length_ang": 1.678, "bond_order": 0.53, "charge": -0.64, "hydrogen_bonds_accepted": 0, "angle_from_the_leaving_atom": 179}, {"atoms": "Si2–F4", "group": "F", "length_ang": 1.71, "bond_order": 0.5, "charge": -0.65, "hydrogen_bonds_accepted": 0, "angle_from_the_leaving_atom": 87}, {"atoms": "Si2–O7", "group": "O(N)", "length_ang": 1.796, "bond_order": 0.53, "charge": -0.65, "hydrogen_bonds_accepted": 0, "angle_from_the_leaving_atom": 90}, {"atoms": "Si2–O11", "group": "OH", "length_ang": 1.741, "bond_order": 0.6, "charge": -0.89, "hydrogen_bonds_accepted": 1, "angle_from_the_leaving_atom": 85}], "other_changing_bonds": [{"atoms": "C5–H19", "length_ang": 1.513, "bond_order": 0.31}, {"atoms": "N8–H19", "length_ang": 1.189, "bond_order": 0.54}]}, {"point": "the products' complex", "molecules": "SiH₄NO₃F₂⁻ + SiCH₆ + 2 H₂O", "free_energy_at_25_C_kJ_per_mol": {"ωB97M-V": -116.1, "PBE0-D3(BJ)": -101.8, "r²SCAN-D4": -114.7, "LC-ωPBE-D3(BJ)": -107.5, "CCSD(T)": -112.1, "ωB97M-V in C-PCM": -118.5}, "energy_without_thermal_terms_by_ωB97M-V_kJ_per_mol": -193.1, "centre": "Si2", "centre's_charge": 1.93, "centre's_neighbours": [{"atoms": "Si2–C5", "group": "CH₃(Si), which leaves", "length_ang": 4.336, "bond_order": 0, "charge": -0.88}, {"atoms": "Si2–O1", "group": "OH", "length_ang": 1.685, "bond_order": 0.69, "charge": -0.93, "hydrogen_bonds_accepted": 0}, {"atoms": "Si2–F3", "group": "F", "length_ang": 1.704, "bond_order": 0.48, "charge": -0.66, "hydrogen_bonds_accepted": 0}, {"atoms": "Si2–F4", "group": "F", "length_ang": 1.729, "bond_order": 0.48, "charge": -0.66, "hydrogen_bonds_accepted": 0}, {"atoms": "Si2–O7", "group": "O(N)", "length_ang": 1.703, "bond_order": 0.64, "charge": -0.66, "hydrogen_bonds_accepted": 0}, {"atoms": "Si2–O11", "group": "OH", "length_ang": 1.666, "bond_order": 0.72, "charge": -0.95, "hydrogen_bonds_accepted": 0}]}], "barrier": {"at_25_C_kJ_per_mol": {"ωB97M-V": 118.4, "PBE0-D3(BJ)": 113.9, "r²SCAN-D4": 105.0, "LC-ωPBE-D3(BJ)": 119.9, "CCSD(T)": 125.8, "ωB97M-V in C-PCM": 123.2}, "range_over_the_methods_kJ_per_mol": 20.8, "that_range_as_percent_of_ωB97M-V's_barrier": 18, "by_ωB97M-V_it_runs": "from intermediate 2, a side well that is reached more easily than that top, to saddle 2", "its_parts_by_ωB97M-V_kJ_per_mol": {"energy_in_a_vacuum": 129.6, "the_continuum": -0.7, "zero_point_energy": -13.1, "thermal_enthalpy": -1.0, "minus_T_times_entropy": 3.6}, "the_same_rise_by_the_structures'_B3LYP-D4_kJ_per_mol": 132.7}, "rates": [{"celsius": 25, "barrier_by_ωB97M-V_kJ_per_mol": 118.4, "log10_of_the_rate_per_second_with_1_mol_per_L_of_etchant": {"ωB97M-V": -8.0, "PBE0-D3(BJ)": -7.2, "r²SCAN-D4": -5.6, "LC-ωPBE-D3(BJ)": -8.2, "CCSD(T)": -9.2, "ωB97M-V in C-PCM": -8.8}, "log10_of_the_dilute_rate_constant_from_the_separate_reactants_by_ωB97M-V_L_per_mol_s": -1.3}, {"celsius": 80, "barrier_by_ωB97M-V_kJ_per_mol": 118.9, "log10_of_the_rate_per_second_with_1_mol_per_L_of_etchant": {"ωB97M-V": -4.7, "PBE0-D3(BJ)": -4.3, "r²SCAN-D4": -2.7, "LC-ωPBE-D3(BJ)": -4.9, "CCSD(T)": -5.8, "ωB97M-V in C-PCM": -5.4}}], "other_minima": [{"point": "intermediate 2", "what": "an adduct", "molecules": "Si₂CH₇O₂F₂⁻ + H₃NO + 2 H₂O", "free_energy_at_25_C_kJ_per_mol": {"ωB97M-V": -38.0, "PBE0-D3(BJ)": -30.7, "r²SCAN-D4": -33.7, "LC-ωPBE-D3(BJ)": -33.6, "CCSD(T)": -33.6, "ωB97M-V in C-PCM": -47.0}, "energy_without_thermal_terms_by_ωB97M-V_kJ_per_mol": -121.7, "centre": "Si2", "centre's_charge": 1.84, "centre's_neighbours": [{"atoms": "Si2–C5", "group": "CH₂(Si), which leaves", "length_ang": 1.876, "bond_order": 0.74, "charge": -1.12}, {"atoms": "Si2–O1", "group": "OH", "length_ang": 1.697, "bond_order": 0.67, "charge": -0.89, "hydrogen_bonds_accepted": 1, "angle_from_the_leaving_atom": 120}, {"atoms": "Si2–F3", "group": "F", "length_ang": 1.717, "bond_order": 0.48, "charge": -0.67, "hydrogen_bonds_accepted": 0, "angle_from_the_leaving_atom": 93}, {"atoms": "Si2–F4", "group": "F", "length_ang": 1.81, "bond_order": 0.41, "charge": -0.64, "hydrogen_bonds_accepted": 1, "angle_from_the_leaving_atom": 90}, {"atoms": "Si2–O11", "group": "OH", "length_ang": 1.673, "bond_order": 0.72, "charge": -0.89, "hydrogen_bonds_accepted": 1, "angle_from_the_leaving_atom": 121}]}], "net_reaction": {"about": "That bond's reaction with the neutral reagent, between separate molecules in the continuum with no explicit water, each at 1 mol/L but for water, which is pure. Against eight measured equilibria, ωB97M-V's net reactions are 28 kJ/mol (109%) too favourable for the four in which HF replaces a borate's OH, and 6 (47%) off on average for the rest.", "smiles": "NO + O[Si](F)(F)C[SiH3] >> C[SiH3] + NO[Si](O)(F)F", "free_energy_at_25_C_kJ_per_mol": {"ωB97M-V": -69.7, "PBE0-D3(BJ)": -62.8, "r²SCAN-D4": -75.4, "LC-ωPBE-D3(BJ)": -60.9, "CCSD(T)": -73.0, "ωB97M-V in C-PCM": -73.9}, "energy_without_thermal_terms_by_ωB97M-V_kJ_per_mol": -67.4}, "other_saddles_or_held_points": {"about": "These are the structures' own B3LYP-D4 energies, with no thermal terms, above the reactants' complex. None is on the paths above.", "list": [{"between": ["the reactants' complex", "intermediate 2"], "is_a_saddle": true, "energy_kJ_per_mol": 59.9, "changing_bonds_ang": ["O–H 1.03", "Si–O 2.33", "O–H 1.31", "N–H 1.61", "O–H 1.13"]}]}, "starts_in_the_search": 8317, "series": ["Si–CH₂SiH₃, with OH or F on the centre, in which what changes is the number of F groups on the centre", "Si(OH)F₂–CH₂SiH₃ with each etchant"], "structures_ang": {"the separate cluster": ["O -2.133 -0.373 -1.530", "Si -1.218 0.187 -0.316", "F -1.182 1.797 -0.374", "F -1.950 -0.107 1.090", "C 0.461 -0.518 -0.341", "Si 1.703 0.136 0.915", "H -3.053 -0.086 -1.651", "H 0.880 -0.361 -1.351", "H 0.367 -1.610 -0.201", "H 1.187 -0.039 2.296", "H 1.958 1.580 0.682", "H 2.980 -0.606 0.781"], "the reactants' complex": ["O 0.360 0.247 -1.170", "Si -0.997 1.005 -0.927", "F -0.832 2.141 0.244", "F -1.385 1.942 -2.205", "C -2.494 0.022 -0.490", "Si -2.451 -0.972 1.100", "O 1.354 -1.748 0.220", "N 1.408 -1.327 1.581", "O 2.631 1.618 -0.487", "O 1.229 -0.581 -3.569", "O 1.372 1.408 2.111", "H 2.155 -0.299 -3.606", "H -3.352 0.716 -0.429", "H -2.705 -0.675 -1.321", "H -2.047 -0.121 2.249", "H -3.796 -1.532 1.390", "H -1.493 -2.101 1.000", "H 2.319 -1.644 1.928", "H 0.963 -0.973 -0.282", "H 1.840 1.134 -0.832", "H 2.419 1.682 0.466", "H 0.710 -1.884 2.086", "H 0.904 -0.261 -2.684", "H 1.326 0.428 1.916", "H 0.564 1.772 1.713"], "saddle 1": ["O 0.665 -0.687 1.838", "Si -0.444 -1.070 0.595", "F -1.805 -0.778 -0.347", "F -1.443 -1.939 1.660", "C 0.390 -2.488 -0.310", "Si 1.579 -2.024 -1.665", "O 0.216 0.350 -0.439", "N 1.196 1.176 0.101", "O -1.510 2.055 -1.758", "O -0.630 3.098 0.883", "O -1.299 0.963 2.065", "H 1.937 1.342 -0.592", "H 0.936 -3.097 0.430", "H -0.383 -3.147 -0.744", "H 2.651 -1.109 -1.185", "H 2.274 -3.229 -2.207", "H 0.901 -1.376 -2.819", "H 1.579 0.698 0.942", "H 0.737 2.081 0.395", "H -0.984 1.345 -1.319", "H 0.139 -0.063 2.395", "H -1.075 3.053 0.017", "H -2.427 1.745 -1.716", "H -2.204 0.840 2.383", "H -0.994 2.261 1.395"], "intermediate 1": ["O 0.237 0.696 -2.056", "Si 0.587 -0.590 -0.871", "F 1.820 -1.269 -1.890", "F -0.614 -1.527 -1.732", "C 0.858 -1.933 0.506", "Si -0.114 -3.500 0.324", "O -0.840 0.061 0.219", "N -1.790 0.835 -0.446", "O -1.663 3.177 1.118", "O 0.982 3.002 0.562", "O 1.748 0.563 -0.108", "H -1.362 1.097 -1.365", "H 1.928 -2.207 0.541", "H 0.618 -1.515 1.500", "H 0.185 -4.475 1.423", "H -1.587 -3.291 0.386", "H 0.185 -4.238 -0.936", "H -2.662 0.309 -0.597", "H -1.977 1.699 0.112", "H -1.810 2.995 2.058", "H 0.841 1.441 -1.940", "H 1.272 2.063 0.341", "H -0.677 3.143 0.997", "H 2.229 0.150 0.622", "H 1.608 3.315 1.231"], "saddle 2": ["O -1.381 0.573 -1.991", "Si -1.571 0.253 -0.290", "F -2.921 1.232 -0.099", "F -2.479 -1.151 -0.647", "C 0.465 -1.166 -0.598", "Si 1.382 -2.111 0.697", "O -0.535 1.673 0.078", "N 0.813 1.362 0.250", "O 0.266 0.841 3.123", "O 0.842 1.791 -2.913", "O -1.475 -0.231 1.380", "H 1.073 1.491 1.238", "H -0.366 -1.810 -0.921", "H 1.093 -1.013 -1.495", "H 0.466 -2.622 1.757", "H 2.143 -3.305 0.209", "H 2.395 -1.260 1.394", "H 1.384 1.946 -0.371", "H 0.781 0.219 -0.076", "H 0.860 0.137 3.422", "H -1.723 -0.141 -2.547", "H 0.017 1.346 -2.582", "H -0.386 0.389 2.523", "H -1.722 -1.155 1.522", "H 0.580 2.711 -3.063"], "the products' complex": ["O -2.636 2.831 -0.037", "Si -1.566 1.539 -0.195", "F -2.900 0.539 -0.548", "F -0.252 2.574 0.247", "C 0.360 -2.266 -0.979", "Si -0.362 -3.035 0.562", "O -1.283 0.516 1.138", "N -0.079 0.602 1.905", "O 2.249 0.360 0.501", "O 1.877 1.501 -1.944", "O -0.880 1.175 -1.669", "H -0.192 -0.137 2.604", "H -0.021 -2.775 -1.879", "H 1.459 -2.346 -0.975", "H -1.841 -2.887 0.599", "H 0.194 -2.417 1.794", "H -0.056 -4.492 0.619", "H 1.378 0.427 1.010", "H -0.114 1.486 2.423", "H 2.405 -0.590 0.390", "H -2.187 3.656 0.194", "H 2.233 2.401 -1.893", "H 0.089 -1.201 -1.042", "H 0.062 1.435 -1.771", "H 2.062 1.102 -1.054"], "intermediate 2": ["O 0.689 -1.126 1.199", "Si 0.278 0.337 0.444", "F 1.951 0.719 0.389", "F -1.447 -0.207 0.514", "C -0.148 1.843 1.478", "Si -0.036 1.552 3.318", "O -3.116 -0.680 -1.476", "N -2.183 -0.263 -2.475", "O 2.238 -0.841 -2.542", "O 2.548 -2.580 -0.331", "O 0.207 0.394 -1.227", "H -0.084 -1.678 1.385", "H -1.175 2.181 1.261", "H 0.540 2.670 1.236", "H 1.340 1.160 3.726", "H -0.960 0.472 3.757", "H -0.392 2.776 4.089", "H -2.100 -1.046 -3.130", "H -2.638 0.496 -2.991", "H -2.611 -0.556 -0.640", "H 1.847 -1.268 -3.318", "H 2.510 -2.048 -1.156", "H 1.485 -0.361 -2.107", "H -0.661 0.168 -1.667", "H 1.920 -2.114 0.264"]}, "run_times": ["search by a learned potential (OrbMol-v2) plus a model of solvation (25 atoms): 578 s on 32 vCPUs (AMD EPYC).", "convergence of saddles, with the descents to their ends, by B3LYP-D4 in C-PCM water, in PySCF, 3 runs (25 atoms): 370 to 924 s each on 8 vCPUs (AMD EPYC, Intel Xeon).", "relaxation of the lowest candidates by B3LYP-D4 in C-PCM water, in PySCF, 5 runs (25 atoms): 40 to 602 s each on 8 vCPUs (AMD EPYC, Intel Xeon).", "vibrations by B3LYP-D4 in C-PCM water, in PySCF, 6 runs (25 atoms): 533 to 924 s each on 16 vCPUs (AMD EPYC, Intel Xeon).", "search by a learned potential (OrbMol-v2) plus a model of solvation, 2 runs (12 to 13 atoms): 79 to 217 s each on 16 vCPUs (AMD EPYC).", "relaxation of the lowest candidates by B3LYP-D4 in C-PCM water, in PySCF, 5 runs (5 to 13 atoms): 22 to 158 s each on 4 vCPUs (AMD EPYC, Intel Xeon).", "vibrations by B3LYP-D4 in C-PCM water, in PySCF, 5 runs (5 to 13 atoms): 15 to 220 s each on 4 vCPUs (AMD EPYC, Intel Xeon).", "search by a learned potential (OrbMol-v2) plus a model of solvation, 3 runs (5 to 9 atoms): 21 to 72 s each on 4 vCPUs (AMD EPYC, Intel Xeon).", "def2-TZVPD single points in PySCF, in four functionals in SMD water, and in ωB97M-V also in C-PCM and a vacuum, 11 runs (5 to 25 atoms): 28 to 1,130 s each on 4 vCPUs (AMD EPYC, Intel Xeon)."]}